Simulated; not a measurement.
{"formula": "SrAg2SiSe2S2", "space_group": "C2", "property": "band gap", "method": {"name": "HSE06, without phonons or spin–orbit coupling, but for the values that name the coupling", "program": "dft", "known_error": "In our tests on 80 compounds of Cu or Ag, HSE06 missed the measured gap by 0.35 eV on average, and was usually too narrow."}, "notes": ["Coordinates of k are in the reciprocal axes of the conventional cell."], "structure": {"cell": {"a": 9.735, "b": 7.783, "c": 6.903, "beta": 133.85}, "sites": [["Ag", "2a", 0, 0, 0], ["Ag", "2a", 0, 0.3884, 0], ["Sr", "2b", 0, 0.6792, 0.5], ["Si", "2b", 0, 0.166, 0.5], ["Se", "4c", 0.1918, 0.3345, 0.8758], ["S", "4c", 0.1792, 0.0143, 0.4949]], "relaxed_in": "r²SCAN", "starting_structure": "a calculated one from the Open Quantum Materials Database"}, "values": {"band_gap_eV": 1.38, "gap_type": "indirect", "valence_top_at": "zone-boundary point k = (0, 1, 0)", "conduction_bottom_at": "Γ", "least_direct_gap_eV": 1.82, "least_direct_gap_at": "zone-boundary point k = (0, 1, 0)", "band_gap_with_spin_orbit_eV": 1.37}, "ground_state": {"method": "r²SCAN", "program": "dft", "energy_above_hull_meV_per_atom": 22, "band_gap_eV": 0.89, "magnetic_order": "none"}, "notes_on_the_results": {"notes": ["The gap with spin–orbit coupling is HSE06's, less the 0.01 eV that the coupling takes from the gap in r²SCAN on this structure."]}, "run_times": {"this_property": ["HSE06 single point with band energies (8 atoms, 100 k-points, bands at 1 k-point): 22 s on 16 vCPUs (AMD EPYC).", "HSE06 single point (8 atoms, 100 k-points): 14 s on 16 vCPUs (AMD EPYC).", "r²SCAN+SOC single point with band energies (8 atoms, 100 k-points, with a search for the band edges over many further k-points): 34 s on 16 vCPUs (AMD EPYC).", "Together these used 19 vCPU-minutes.", "Of these, the runs added for a study of the band edges with spin–orbit coupling (methods run: r²SCAN+SOC) used 9.1 vCPU-minutes.", "A calculation may also rest on runs that weren't added for it."]}}